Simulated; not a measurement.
{"step": "SiCl2I* → SiClI* + Cl*", "face": "MnP-type RhSi(011)", "about": "Part of a network of reactions for the thermal atomic layer deposition of RhSi on itself. The slab was cut from the crystal at rev-vdW-DF2's lattice (a = 5.570, b = 3.107, c = 6.393 Å), and is 7.0 Å thick, with its lowest 50% of atoms held and Si outermost. In rev-vdW-DF2 it had the lowest surface energy of 38 endings of 9 low-index faces that aren't polar, each in its smallest cell, at chemical potentials midway between those of the film's equilibria with its two neighbouring solids. In rev-vdW-DF2's tests of this slab with Cl, CO and an adatom, a finer k-mesh than the energies' moved an energy of adsorption by up to 0.02 eV (1.2%), and more held layers by 0.05 eV (3.8%), where the percentages are of those energies' mean size. The film is taken to be this form of the crystal, though it may grow in another, or be amorphous.", "method": "Plane-wave PAW DFT in our DFT code. rev-vdW-DF2 made the structures and vibrations, from starts that learned potentials proposed, and r²SCAN+rVV10, optB88-vdW and RPBE are single points on those structures. optB88-vdW is close kin to rev-vdW-DF2, so their agreement shows little, and RPBE has no dispersion, so it binds large fragments too weakly. A star marks what is adsorbed. Each fragment is alone in its cell on a clean face, where a film that grows is crowded and rough. Energies are electronic, with no zero-point energy unless they say so. The slab is Rh48Si48, with its lowest 48 atoms held, in a cell of 1.58 nm² by 22.5 Å, with a dipole correction. Its k-mesh is 2×2 shifted for structures and 2×2 shifted for energies, which are extrapolated from a Gaussian smearing of 0.2 eV. Each energy had a search for lower electronic states. rev-vdW-DF2's also tested for a magnet, and the other methods have spin only where it found one. Wavenumbers are with the slab held still, so by the reduced mass the stretch of a bond to one of its atoms is too low, by up to about half where that atom is much the lighter. Reactants and products are each at their lowest found, and apart, from runs that aren't among those timed here. Atoms count as bonded within 1.22 times the sum of their covalent radii plus 0.1 Å, and hollows of different stacking aren't told apart.", "search": "The learned potential PET-MAD began 18 scans and 40 guesses with the bonds half made, and refined the lowest, which it also tried at 24 other places. Another learned potential climbed from 32 copies of the lowest tops. DFT tried 4 of the lowest paths, and a lower one may exist. Moves between sites and conformers are taken to be faster than the step. One calculator jumped between all these structures, which is the likely cause of any warning on its trajectory's energy.", "known_errors": ["Against 15 barriers of small molecules on Ru, Rh, Ir and NiAl, derived from measurements (three are those of functionals that match molecular beams, one of them RPBE), the mean absolute error was 0.41 eV (46% of the mean size) in rev-vdW-DF2, 0.50 (55%) in r²SCAN+rVV10, 0.35 (39%) in optB88-vdW and 0.16 (18%) in RPBE. On average rev-vdW-DF2 put the 7 from the gas 0.56 eV (77%) too low, the 5 splittings on the surface 0.29 eV (31%) too low and the 3 recombinations 0.28 eV (22%) too high. In rev-vdW-DF2, 29 differences between them of over 0.2 eV (0.87 on average) were 58% off, and 86% had the right sign. So rev-vdW-DF2 missed our pass mark (0.2 eV and 25%, with differences under 50% off and 85% right in sign). RPBE met it. Trends between faces are barely tested. No measured case had a halogen, a precursor or a large ligand, or was on Mo or a silicide.", "A random 162 steps were searched again on PET-MAD alone, about three times as hard and from another seed. In rev-vdW-DF2 its top was over 0.1 eV lower (about 14% of a typical barrier) in 24, and that much higher in 11. Only 10 of the lower ones were converged saddles that lead to the products, and those were at most 0.5 eV lower.", "As a test of the program alone, VASP made r²SCAN+rVV10 single points on the same structures for 1099 steps of smaller fragments without spin. Its barriers differed from our DFT code's by a mean 0.004 eV (0.6% of their mean size), and by at most 0.03."], "outcome": "The top is a saddle that was converged on DFT's forces, with a negative curvature along its mode. DFT relaxations from its two sides gave the structures before and after it. Those could stop at 0.05 eV/Å, so either may be a shelf and no true minimum.", "top_above_the_reactants_eV": {"rev-vdW-DF2": 0.02, "r²SCAN+rVV10": 0.06, "optB88-vdW": 0.06, "RPBE": 0.07, "range": "0.05 eV, of values near zero (0.04 eV without RPBE)"}, "reaction_energy_eV": {"rev-vdW-DF2": -0.62, "r²SCAN+rVV10": -0.67, "optB88-vdW": -0.61, "RPBE": -0.74, "range": "0.13 eV, 20% of their mean size (0.06 eV without RPBE)", "signs": "agree"}, "rates": {"about": "By transition-state theory, at kT/h over the highest in free energy of the top and the two sides, with no tunnelling, diffusion or count of equivalent paths. Where two fragments meet, a constant is per site, and is to be multiplied by both coverages. The adsorbate's atoms vibrate harmonically on a rigid slab, with imaginary modes and those under 50 cm⁻¹ raised to that, which understates the entropy of what is loosely bound.", "°C": [200, 300, 400], "forward": {"rev-vdW-DF2_zero_point_change_to_the_top_eV": -0.01, "rev-vdW-DF2_prefactor_over_the_top_at_300_°C_per_s": "2.4e+12", "log10_rate_constant_per_s": {"rev-vdW-DF2": [12.3, 12.3, 12.3], "r²SCAN+rVV10": [11.8, 11.9, 12.0], "optB88-vdW": [11.9, 12.0, 12.1], "RPBE": [11.8, 11.9, 12.0], "range": [0.5, 0.4, 0.3], "range_without_RPBE": [0.5, 0.4, 0.3]}}, "backward": {"rev-vdW-DF2_zero_point_change_to_the_top_eV": -0.01, "rev-vdW-DF2_prefactor_over_the_top_at_300_°C_per_s": "1.6e+12", "log10_rate_constant_per_s": {"rev-vdW-DF2": [5.4, 6.6, 7.4], "r²SCAN+rVV10": [4.4, 5.8, 6.8], "optB88-vdW": [5.2, 6.4, 7.3], "RPBE": [3.7, 5.2, 6.2], "range": [1.7, 1.4, 1.2], "range_without_RPBE": [1.0, 0.8, 0.6]}}}, "in_rev-vdW-DF2": {"apart": {"SiCl2I*": "Si to 2 Rh; I to 1 Si", "Cl*": "Cl to 1 Si", "SiClI*": "Si to 2 Rh; I to 1 Si"}, "along_the_path": {"before": {"eV_against_the_top_on_the_structures_mesh": -0.02, "parting_Si2–Cl3_Å": 2.13, "bonded": "Si to 2 Rh; I to 1 Si"}, "top": {"eV_against_the_top_on_the_structures_mesh": 0.0, "parting_Si2–Cl3_Å": 2.29, "bonded": "Si to 2 Rh; Cl to 1 Si; I to 1 Si"}, "after": {"eV_against_the_top_on_the_structures_mesh": -0.64, "parting_Si2–Cl3_Å": 3.94, "bonded": "Si to 2 Rh; Cl to 1 Si; I to 1 Si"}}, "at_the_top": {"bonds_to_the_slab_Å": {"Si2–Rh(s)": [2.3, 2.8], "Cl3–Si(s)": [2.58], "I4–Si(s)": [2.79]}, "own_bonds_Å": {"Cl1–Si2": 2.1, "Si2–Cl3": 2.29, "Si2–I4": 2.65}, "bader_charge_e": -0.09, "bader_charges_e": {"Cl1": -0.72, "Si2": 1.6, "Cl3": -0.66, "I4": -0.31}, "work_function_eV": {"clean": 4.84, "with_it": 4.84}, "d_band_centre_of_the_bonded_atoms_when_clean_eV": -2.06, "largest_move_of_a_slab_atom_Å": 0.11, "wavenumbers_cm-1": "13 31 39 72 95 104 118 129 192 273 338 484", "structure_Å": "Cl1 0.00 0.00 2.67; Si2 0.89 1.44 1.43; Cl3 0.06 3.29 2.49; I4 3.24 1.69 2.64; Rh(s) 0.18 1.82 -0.72; Rh(s) 2.18 -0.11 -0.51; Si(s) -0.47 4.07 0.08; Si(s) 4.21 1.08 0.09"}}, "doubts": ["Some of these results are doubtful; see the notes after them."], "notes_on_the_results": {"doubts": ["On a rigid slab the saddle has no imaginary mode, so its lowest one is left out of the rates."]}, "run_times": ["a search for a fragment's poses with the learned potential PET-MAD (100 atoms): 407 s on 16 vCPUs (AMD EPYC).", "a search for a step's saddles with the learned potential PET-MAD (100 atoms): 962 s on 16 vCPUs (AMD EPYC).", "rev-vdW-DF2 search for a saddle and its ends in our DFT code, with the learned potential PET-MAD choosing the steps, 2 runs (100 atoms): 386 to 1,579 s each on 16 vCPUs (AMD EPYC, Intel Xeon).", "rev-vdW-DF2 relaxation of a slab in our DFT code (96 atoms): 34 s on 16 vCPUs (AMD EPYC).", "rev-vdW-DF2 single point on a slab in our DFT code, with a search for lower electronic states, 3 runs (96 to 100 atoms): 20 to 449 s each on 16 vCPUs (AMD EPYC).", "r²SCAN+rVV10 single point on a slab in our DFT code, with a search for lower electronic states, 2 runs (96 to 100 atoms): 98 to 123 s each on 16 vCPUs (AMD EPYC).", "optB88-vdW single point on a slab in our DFT code, with a search for lower electronic states, 2 runs (96 to 100 atoms): 34 to 106 s each on 16 vCPUs (AMD EPYC, Intel Xeon).", "RPBE single point on a slab in our DFT code, with a search for lower electronic states, 2 runs (96 to 100 atoms): 19 to 38 s each on 16 vCPUs (AMD EPYC, Intel Xeon).", "searches for saddles and their ends with a learned potential, and not DFT (100 atoms): 6 s on one shared H100.", "rev-vdW-DF2 force constants of an adsorbate by finite differences in our DFT code (100 atoms): 584 s on 16 vCPUs (AMD EPYC)."]}